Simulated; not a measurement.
{"formula": "BaGd2NiO5", "space_group": "Immm", "property": "phonon spectrum", "method": {"name": "harmonic phonons by finite displacements in r²SCAN+U", "program": "The DFT code for the forces and phonopy 4.13 for the interpolation, with our own scripts for the force constants and sums", "known_error": "In our tests of r²SCAN on magnetic insulators, mostly with a U, the highest optical frequency at Γ, without any longitudinal shift, was typically 1% from the measured one and at worst 35% (17 crystals), and the entropy, which lacks the spins' part, up to 22% too low (4)."}, "notes": ["The force constants are from frozen waves at 6 distinct wavevectors, on a superlattice that is at least 7 Å across.", "Its magnetic state has less symmetry than its space group, as has any distortion that comes with it, which can split modes, and where it makes two kinds of one named point, the softer is listed.", "The LO–TO splitting is from Born charges and ε∞ found by perturbation theory with PBEsol+U, on the crystal as relaxed in PBEsol+U, with a U of 6.2 eV on Ni, so the longitudinal modes and the highest frequency are less sure than the rest.", "The optical frequencies at Γ are without the shift of the longitudinal modes.", "On a superlattice under 10 Å across the displacements may be off by 5% or more, since it has few of the long waves on which they rest.", "The sums over the modes are given whether or not the crystal survives to each temperature, and leave out anharmonicity, thermal expansion and the spins' part.", "An instability between the calculated wavevectors could be missed, as could a weak one to a uniform strain.", "The Debye temperature is that of a Debye spectrum with the same mean frequency, and can lie far from the usual one, which rests on the sound waves.", "The dispersion's lines are in the reciprocal axes of the conventional cell, and run from Γ up to the wave that doubles the primitive cell. A point with * is interpolated, which is least sure for the lowest branches, and can make a real mode imaginary. At ζ = 0 the longitudinal modes have their shift for that direction. On a superlattice under 10 Å across, a low mode with * can be off by half or more, as one was in our test of HfVGe. The moments make some equivalent directions unlike. Each line is only one of those, and its indices don't say which.", "Wavevectors q are in the reciprocal axes of the conventional cell.", "The remaining notes are on the crystal's structure and ground state.", "In our tests on oxides, the gap in r²SCAN with a U missed measured ones by 0.5 eV on average, and was about as often too wide as too narrow.", "r²SCAN+U can choose the wrong magnetic order, or give one to a crystal that really has none."], "values": {"has_imaginary_modes": false, "highest_frequency_cm-1": 763, "optical_frequencies_at_gamma_cm-1": [42, 91, 106, 117, 117, 171, 171, 171, 174, 199, 203, 244, 262, 298, 302, 304, 324, 366, 402, 405, 420, 508, 561, 738], "highest_longitudinal_frequency_at_gamma_cm-1": 763, "frequencies_at_zone_boundary_cm-1": {"q = (0, 0, 1)": [35, 68, 68, 78, 95, 110, 111, 140, 142, 165, 178, 180, 195, 204, 244, 250, 273, 320, 321, 350, 385, 423, 447, 472, 531, 588, 738], "q = (0, 1/2, 1/2)": [38, 70, 75, 84, 96, 98, 131, 138, 154, 169, 172, 195, 221, 250, 267, 289, 308, 308, 325, 331, 387, 403, 446, 462, 549, 550, 738], "q = (1/2, 0, 1/2)": [64, 80, 82, 102, 115, 115, 131, 132, 141, 153, 170, 192, 219, 240, 275, 281, 303, 322, 357, 366, 373, 383, 424, 430, 518, 532, 725], "q = (1/2, 1/2, 0)": [80, 82, 95, 99, 104, 128, 140, 142, 146, 160, 182, 211, 238, 240, 291, 295, 324, 327, 335, 377, 390, 392, 429, 433, 487, 524, 725]}, "dispersion_cm-1": {"(ζ, 0, 0)": {"ζ = 0": [0, 0, 0, 58, 91, 106, 117, 117, 171, 171, 171, 199, 203, 221, 244, 262, 298, 302, 324, 366, 402, 405, 420, 448, 508, 561, 763], "ζ = 1/2*": [69, 78, 80, 102, 117, 124, 124, 140, 144, 149, 176, 176, 215, 247, 257, 302, 308, 322, 349, 367, 373, 383, 421, 435, 513, 536, 725], "ζ = 1": [35, 68, 68, 78, 95, 110, 111, 140, 142, 165, 178, 180, 195, 204, 244, 250, 273, 320, 321, 350, 385, 423, 447, 472, 531, 588, 738]}, "(0, ζ, 0)": {"ζ = 0": [0, 0, 0, 42, 94, 106, 117, 138, 171, 171, 172, 174, 199, 203, 244, 298, 302, 304, 324, 324, 402, 405, 420, 508, 519, 561, 738], "ζ = 1/2*": [38, 70, 74, 88, 92, 98, 123, 139, 165, 167, 172, 192, 224, 253, 263, 283, 304, 314, 322, 332, 389, 409, 441, 464, 547, 550, 738], "ζ = 1": [35, 68, 68, 78, 95, 110, 111, 140, 142, 165, 178, 180, 195, 204, 244, 250, 273, 320, 321, 350, 385, 423, 447, 472, 531, 588, 738]}, "(0, 0, ζ)": {"ζ = 0": [0, 0, 0, 42, 91, 113, 117, 117, 171, 171, 171, 174, 199, 219, 244, 262, 298, 304, 324, 366, 380, 405, 420, 508, 532, 568, 738], "ζ = 1/2*": [34, 36, 57, 77, 87, 106, 113, 115, 157, 167, 176, 186, 202, 208, 247, 253, 283, 316, 322, 356, 382, 415, 432, 490, 532, 580, 738], "ζ = 1": [35, 68, 68, 78, 95, 110, 111, 140, 142, 165, 178, 180, 195, 204, 244, 250, 273, 320, 321, 350, 385, 423, 447, 472, 531, 588, 738]}}, "density_of_states": {"bin_width_cm-1": 40, "percent_of_modes": [1, 7, 15, 13, 9, 5, 8, 8, 8, 7, 6, 3, 3, 4, 1, 0, 0, 0, 4]}, "mean_frequency_cm-1": 269, "mean_frequency_by_element_cm-1": {"Ba": 90, "Gd": 145, "Ni": 226, "O": 362}, "debye_temperature_of_the_mean_frequency_K": 515, "widest_gap_cm-1": 137, "branch_groups": [{"branches": 26, "range_cm-1": [0, 588], "kinetic_energy_percent": {"O": 54, "Gd": 23, "Ba": 12, "Ni": 11}}, {"branches": 1, "range_cm-1": [725, 763], "kinetic_energy_percent": {"O": 90}}], "zero_point_energy_meV_per_atom": 49.9, "vibrational_free_energy_meV_per_atom": {"50 K": 50, "100 K": 47, "200 K": 34, "298 K": 11, "600 K": -97, "1000 K": -297}, "vibrational_entropy_J_per_K_mol_atoms": {"50 K": 2.3, "100 K": 7.7, "200 K": 17.9, "298 K": 25.8, "600 K": 41.7, "1000 K": 54.0}, "isochoric_heat_capacity_J_per_K_mol_atoms": {"50 K": 4.9, "100 K": 11.0, "200 K": 18.1, "298 K": 21.1, "600 K": 23.8, "1000 K": 24.5}, "isochoric_specific_heat_at_298_K_J_per_g_K": 0.322, "mean_on_site_force_constant_N_per_m": {"Ba": 79, "Gd": 237, "Ni": 238, "O": 145}, "rms_displacement_along_one_axis_at_298_K_Å": {"Ba": 0.098, "Gd": 0.063, "Ni": 0.075, "O": 0.09}, "rms_displacement_along_one_axis_at_0_K_Å": {"Ba": 0.039, "Gd": 0.03, "Ni": 0.041, "O": 0.06}, "rms_displacement_by_axis_at_298_K_Å": {"Ba": {"a": 0.117, "b": 0.086, "c": 0.087}, "Gd": {"a": 0.066, "b": 0.063, "c": 0.059}, "Ni": {"a": 0.052, "b": 0.09, "c": 0.078}, "O": {"a": 0.087, "b": 0.099, "c": 0.085}}}, "measured": ["Measured: highest zone-centre phonon 739 cm⁻¹ (single crystal, 300 K, infrared reflectivity)."], "structure": {"cell": {"a": 3.799, "b": 5.823, "c": 11.474}, "sites": [["Ba", "2a", 0, 0, 0], ["Gd", "4j", 0.5, 0, 0.2969], ["Ni", "2c", 0.5, 0.5, 0], ["O", "2d", 0.5, 0, 0.5], ["O", "8l", 0, 0.2408, 0.3527]], "relaxed_in": "r²SCAN+U (U = 2.4 eV on Ni)", "starting_structure": "a measured one from the Crystallography Open Database"}, "ground_state": {"method": "r²SCAN+U", "program": "dft", "energy_above_hull_meV_per_atom": 0, "magnetic_order": "antiferromagnetic"}, "notes_on_the_results": {"notes": ["The zone's boundary is listed only where a wave doubles the cell. The softest mode there has 99% of its kinetic energy on Ba, and moves the atoms mostly along a. Ba moves furthest.", "The forces are those of its calculated antiferromagnetic order at 0 K."]}, "run_times": {"this_property": ["r²SCAN+U single point, 82 runs (spin-polarised): from 10 s (18 atoms, 64 k-points) to 52 s (36 atoms, 32 k-points) on 16 vCPUs (AMD EPYC), summing to 39 min.", "PBEsol+U single point, 2 runs (18 atoms, spin-polarised): 8 s (36 k-points) and 38 s (200 k-points) on 4 vCPUs (AMD EPYC 9R45).", "PBEsol+U relaxation (18 atoms, 36 k-points, spin-polarised, 6 steps): 41 s on 4 vCPUs (Intel Xeon Platinum 8488C).", "PBEsol+U single point with band energies (18 atoms, 200 k-points, bands at 107 k-points, spin-polarised): 35 s on 16 vCPUs (AMD EPYC).", "PBEsol+U single point with band energies, 2 runs (18 atoms, 200 k-points, spin-polarised): 29 s (bands at 11 k-points) and 2.5 min (bands at 43 k-points) on 4 vCPUs (Intel Xeon).", "PBEsol+U DFPT permittivity and Born charges with their ground state (18 atoms, 72 k-points, 288-point k-mesh for the field's response in a reduced basis, spin-polarised): 6.2 min on 16 vCPUs (AMD EPYC).", "phonopy, phonon spectrum and thermal properties from given force constants (9 atoms): 4 s on 4 vCPUs (AMD EPYC).", "phonopy, phonon density of states from given force constants (9 atoms): 2 s on 4 vCPUs (AMD EPYC).", "phonopy, phonon dispersion from given force constants (9 atoms): 2 s on 4 vCPUs (AMD EPYC).", "Together these used 13 vCPU-hours."]}}